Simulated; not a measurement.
{"formula": "Cs3BP2", "space_group": "C2/c", "property": "Bader charges", "method": {"name": "r²SCAN+rVV10, with Bader's analysis of the density", "program": "our DFT code", "known_error": "In our tests on over 100 crystals, our DFT code's and VASP's mean charges of an element differed by 0.01 e in the median, and by about 0.3 e at most, in perchlorates, where our DFT code's match a calculation with all the electrons."}, "notes": ["A Bader charge is not an oxidation state: in a salt it's usually smaller, and in an alloy it also counts how the atoms share the space.", "Our own script averages the atoms' charges, and gives any maximum of the density on a bond between two like atoms of a non-metal or metalloid to those atoms.", "The remaining notes are on the crystal's structure and ground state.", "The gap in r²SCAN+rVV10 is typically 20 to 30% too narrow, by our tests."], "values": {"mean_charges_e": {"Cs": 0.74, "B": -1.12, "P": -0.56}, "mean_basin_volumes_Å3": {"Cs": 39.5, "B": 17.9, "P": 39.0}}, "structure": {"cell": {"a": 9.76, "b": 9.581, "c": 9.824, "beta": 109.77}, "sites": [["Cs", "4e", 0, 0.1593, 0.25], ["Cs", "8f", 0.2032, 0.4495, 0.9823], ["B", "4e", 0, 0.788, 0.25], ["P", "8f", 0.1188, 0.2142, 0.6481]], "relaxed_in": "r²SCAN+rVV10", "starting_structure": "a measured one from the Crystallography Open Database"}, "ground_state": {"method": "r²SCAN+rVV10", "program": "our DFT code", "energy_above_hull_meV_per_atom": 0, "magnetic_order": "none"}, "run_times": {"this_property": ["Our DFT code, r²SCAN+rVV10 single point with Bader charges (12 atoms, 96 k-points): 12 s on 16 vCPUs (Intel Xeon)."]}}